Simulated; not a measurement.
{"formula": "La4AgZn3", "space_group": "P4/mmm", "property": "plasma frequency and Fermi velocity", "method": {"name": "r²SCAN", "program": "The DFT code and BoltzTraP2 26.3.1", "known_error": "In our tests on 28 metals, its plasma frequencies missed the measured ones by 13% in the median and were mostly too high, most of all in the magnets Fe and FeSn, at 1.7 and 2.6 times the measured."}, "notes": ["BoltzTraP2 interpolated the bands from 637 irreducible k-points. The sums over the Fermi surface are at 300 K, without spin–orbit coupling. The plasma frequency is Drude's, unscreened. All electrons are taken to have one mean free path λ, which isn't calculated. Correlations that make electrons heavier are left out.", "These are the figures of the magnetic order that is given, and can change much with that order."], "caution": "The crystal's structure or ground state is in some doubt; see the notes after the results.", "values": {"plasma_frequency_eV": 3.59, "rms_fermi_velocity_1e5_m_per_s": 3.97, "resistivity_times_mean_free_path_1e-16_ohm_m2": 18.1, "lowest_plasma_frequency_eV": 2.45, "highest_plasma_frequency_eV": 4.04, "resistivity_times_mean_free_path_along_best_axis_1e-16_ohm_m2": 15.0, "resistivity_times_mean_free_path_along_worst_axis_1e-16_ohm_m2": 30.7, "spin_polarisation_of_current_percent": -6}, "structure": {"cell": {"a": 3.77, "c": 15.061}, "sites": [["La", "2g", 0, 0, 0.1306], ["La", "2g", 0, 0, 0.3764], ["Ag", "1c", 0.5, 0.5, 0], ["Zn", "1d", 0.5, 0.5, 0.5], ["Zn", "2h", 0.5, 0.5, 0.2537]], "relaxed_in": "r²SCAN", "starting_structure": "a calculated one from the Alexandria database"}, "ground_state": {"method": "r²SCAN", "program": "dft", "energy_above_hull_meV_per_atom": 0, "magnetic_order": "ferromagnetic", "kind_of_order_is_decided_in_this_method": false}, "notes_on_the_results": {"notes": ["The plasma frequency is 4.04 eV in the ab plane and 2.45 along c, with a root mean square of 3.59.", "The resistivity times λ is 15.0 × 10⁻¹⁶ Ω m² in the ab plane and 30.7 along c, with a harmonic mean of 18.1.", "The mean plasma frequency is 2.46 eV for the majority spin and 2.61 eV for the minority spin, which add in squares. In these sums the two spins have 0.39 and 0.45 states per eV and atom, with root-mean-square velocities of 3.98 and 3.95 × 10⁵ m/s. With one relaxation time, the current's spin polarisation is 6%, in favour of the minority spin.", "The remaining notes are on the crystal's structure and ground state.", "The magnetic order is undecided, since the lowest states are too close to rank with confidence. DFT often gives a metal weak moments that the real one lacks, so this one's may not be real."]}, "run_times": {"this_property": ["r²SCAN single point with band energies, 7 runs (8 atoms, 400 k-points, spin-polarised): from 20 s (bands at 45 k-points) to 48 s (bands at 320 k-points) on 16 vCPUs (AMD EPYC), summing to 4.5 min.", "BoltzTraP2, band interpolation and Boltzmann transport, 4 runs (8 atoms, 18 bands): from 9 s (110 irreducible k-points) to 13 s (45 irreducible k-points) on 4 vCPUs (AMD EPYC), summing to 44 s.", "Together these used 75 vCPU-minutes."]}}